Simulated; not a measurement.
{"formula": "YbZnPb", "space_group": "P6_3mc", "property": "plasma frequency and Fermi velocity", "method": {"name": "r²SCAN", "program": "The DFT code and BoltzTraP2 26.3.1", "known_error": "In our tests on 28 metals, its plasma frequencies missed the measured ones by 13% in the median and were mostly too high, most of all in the magnets Fe and FeSn, at 1.7 and 2.6 times the measured."}, "notes": ["BoltzTraP2 interpolated the bands from 308 irreducible k-points. The sums over the Fermi surface are at 300 K, without spin–orbit coupling. The plasma frequency is Drude's, unscreened. All electrons are taken to have one mean free path λ, which isn't calculated. Correlations that make electrons heavier are left out.", "The remaining notes are on the crystal's structure and ground state.", "r²SCAN binds trivalent Yb too weakly, by about 0.6 eV for each Yb atom beyond its usual error, and divalent YbCl₂ by 0.4, in our tests against measurement. It also puts Yb's filled 4f levels too high, which narrows the gap of a compound of divalent Yb or closes it."], "caution": "The crystal's structure or ground state is in some doubt; see the notes after the results.", "values": {"plasma_frequency_eV": 2.28, "rms_fermi_velocity_1e5_m_per_s": 4.48, "resistivity_times_mean_free_path_1e-16_ohm_m2": 45.3, "lowest_plasma_frequency_eV": 1.49, "highest_plasma_frequency_eV": 2.59, "resistivity_times_mean_free_path_along_best_axis_1e-16_ohm_m2": 36.5, "resistivity_times_mean_free_path_along_worst_axis_1e-16_ohm_m2": 86.9}, "structure": {"cell": {"a": 4.711, "c": 7.506}, "sites": [["Yb", "2a", 0, 0, 0], ["Zn", "2b", "1/3", "2/3", 0.1854], ["Pb", "2b", "1/3", "2/3", 0.777]], "relaxed_in": "r²SCAN", "starting_structure": "a calculated one from the Materials Project"}, "ground_state": {"method": "r²SCAN", "program": "dft", "energy_above_hull_meV_per_atom": 0, "magnetic_order": "none"}, "notes_on_the_results": {"notes": ["The plasma frequency is 2.59 eV in the ab plane and 1.49 along c, with a root mean square of 2.28. On their own k-mesh, these sums have 0.24 states per eV and atom at the Fermi level.", "The resistivity times λ is 36.5 × 10⁻¹⁶ Ω m² in the ab plane and 86.9 along c, with a harmonic mean of 45.3.", "The remaining notes are on the crystal's structure and ground state.", "Learned potentials relaxed some other structures of this formula and put them higher, and DFT didn't calculate them, so one may still be lower.", "Spin–orbit coupling takes the ground state's density of states at the Fermi level from 0.25 to 0.83 per eV per atom. So large a change may come from a sharp peak, and is then unreliable."]}, "run_times": {"this_property": ["r²SCAN single point with band energies, 2 runs (6 atoms, 486 k-points): 36 s (bands at 56 k-points) and 43 s (bands at 120 k-points) on 4 vCPUs (AMD EPYC).", "r²SCAN single point with band energies, 3 runs (6 atoms, 486 k-points): from 16 s (bands at 308 k-points) to 29 s (bands at 320 k-points) on 16 vCPUs (AMD EPYC), summing to 68 s.", "BoltzTraP2, band interpolation and Boltzmann transport, 3 runs (6 atoms, 16 bands): from 16 s (120 irreducible k-points) to 23 s (308 irreducible k-points) on 4 vCPUs (AMD EPYC), summing to 58 s.", "Together these used 27 vCPU-minutes."]}}